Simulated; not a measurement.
{"formula": "KMnSbI6", "space_group": "P312", "property": "electric field gradients and quadrupole couplings", "method": {"name": "r²SCAN+U+rVV10 (U = 1.7 eV on Mn)", "program": "dft", "known_error": "In our tests on 74 crystals, none a known magnet or with a U, 83 quadrupole couplings lay typically 10% from the measured ones, but small ones can be far off, and in four salts with nearly degenerate d orbitals Fe's Mössbauer splittings were mostly 1.6 to 3 times too large."}, "notes": ["The gradients are for atoms at rest. Vzz is the tensor's principal value of largest size. A coupling is the size of eQVzz/h, for the isotope's tabulated quadrupole moment Q (Stone, IAEA, INDC(NDS)-0833, 2021).", "Spin–orbit coupling is left out, which can move the gradients at and beside Sb and I. In our tests it moved some heavy elements' by next to nothing, and Bi's in Bi₂Se₃ by over half.", "The gradients are those of the magnetic state, whose order, uneven filling of the orbitals or slight distortion can give a site a gradient or an asymmetry that the structure's symmetry forbids. Where it makes a site's atoms differ, the largest is given. An NQR line leaves out the hyperfine field of that order, which would split it.", "The remaining notes are on the crystal's structure and ground state.", "In our tests on five chlorides and bromides, the gap in r²SCAN with a U was up to 1.5 eV too narrow.", "With spin–orbit coupling a gap in r²SCAN+U+rVV10 is usually too narrow, so it needn't be nearer the real one than the gap without.", "r²SCAN+U+rVV10 can choose the wrong magnetic order, or give one to a crystal that really has none."], "caution": "Some of these results are doubtful; see the notes after them.", "values": {"sites": {"K": {"Vzz_1e21_V_per_m2": -0.36, "asymmetry": 0.0, "isotope": "39K", "quadrupole_coupling_size_MHz": 0.521, "highest_NQR_line_MHz": 0.261}, "Mn": {"Vzz_1e21_V_per_m2": -0.2, "asymmetry": 0.0, "isotope": "55Mn", "quadrupole_coupling_size_MHz": 1.63, "highest_NQR_line_MHz": 0.49}, "Sb": {"Vzz_1e21_V_per_m2": -0.31, "asymmetry": 0.04, "isotope": "121Sb", "quadrupole_coupling_size_MHz": 4.01, "highest_NQR_line_MHz": 1.2}, "I": {"Vzz_1e21_V_per_m2": 31.9, "asymmetry": 0.95, "Vzz_axis": "towards a neighbouring Sb", "isotope": "127I", "quadrupole_coupling_size_MHz": 531, "highest_NQR_line_MHz": 142}}}, "structure": {"cell": {"a": 7.625, "c": 7.42}, "sites": [["K", "1a", 0, 0, 0], ["Mn", "1d", "1/3", "2/3", 0.5], ["Sb", "1f", "2/3", "1/3", 0.5], ["I", "6l", 0.0114, 0.3729, 0.7316]], "relaxed_in": "r²SCAN+U+rVV10 (U = 1.7 eV on Mn)", "starting_structure": "a calculated one from the Alexandria database"}, "ground_state": {"method": "r²SCAN+U+rVV10", "program": "dft", "energy_above_hull_meV_per_atom": 37, "magnetic_order": "antiferromagnetic"}, "notes_on_the_results": {"notes": ["By Löwdin's projections, I's p orbital along the axis of Vzz holds 1.63 electrons, and the two across it 1.90 each on average. These counts move charge from anions to cations, so they compare only between sites with like neighbours, and to about 0.03 electron. In our tests such counts followed large changes of a gradient, but not always those of about 10%.", "Where the asymmetry is near 1, Vzz's sign and axis say little.", "The remaining notes are on the crystal's structure and ground state.", "The spins lie 7.4 Å or more apart and hardly couple, so they would be paramagnetic at all but the lowest temperatures.", "The ground state's band edges weren't searched for again with spin–orbit coupling, so its gap with that may be too wide."]}, "run_times": {"this_property": ["r²SCAN+U+rVV10 single point with electric field gradients (18 atoms, 96 k-points, spin-polarised): 2.6 min on 16 vCPUs (Intel Xeon).", "r²SCAN+U+rVV10 single point (18 atoms, 96 k-points, spin-polarised): 82 s on 16 vCPUs (AMD EPYC).", "Together these used 64 vCPU-minutes."]}}